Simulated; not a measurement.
{"formula": "Ta2Nb5W", "space_group": "I4/mmm", "property": "electric field gradients and quadrupole couplings", "method": {"name": "r²SCAN", "program": "dft", "known_error": "In our tests on 74 crystals, 83 quadrupole couplings of various elements lay typically 10% from the measured ones, and within 25% four times in five, though small ones can be far off."}, "notes": ["The gradients are for atoms at rest. Vzz is the tensor's principal value of largest size. A coupling is the size of eQVzz/h, for the isotope's tabulated quadrupole moment Q (Stone, IAEA, INDC(NDS)-0833, 2021). A site's number counts its element's sites in the structure's order.", "Spin–orbit coupling is left out, which can move the gradients at and beside Ta and W. In our tests it moved some heavy elements' by next to nothing, and Bi's in Bi₂Se₃ by over half.", "We haven't compared a gradient at W with measurement, so the known error doesn't cover it."], "caution": "Some of these results are doubtful; see the notes after them.", "structure": {"cell": {"a": 4.64, "c": 13.154}, "sites": [["Ta", "4e", 0, 0, 0.2509], ["Nb", "2a", 0, 0, 0], ["Nb", "8g", 0, 0.5, 0.1222], ["W", "2b", 0, 0, 0.5]], "relaxed_in": "r²SCAN", "starting_structure": "a calculated one from the Alexandria database"}, "values": {"sites": {"Ta": {"Vzz_1e21_V_per_m2": 1.69, "asymmetry": 0.0, "isotope": "181Ta", "quadrupole_coupling_size_MHz": 129, "highest_NQR_line_MHz": 27.7}, "Nb1": {"Vzz_1e21_V_per_m2": 0.28, "asymmetry": 0.0, "Vzz_axis": "along c", "isotope": "93Nb", "quadrupole_coupling_size_MHz": 2.18, "highest_NQR_line_MHz": 0.363}, "Nb2": {"Vzz_1e21_V_per_m2": -2.04, "asymmetry": 0.89, "Vzz_axis": "at right angles to c", "isotope": "93Nb", "quadrupole_coupling_size_MHz": 15.8, "highest_NQR_line_MHz": 2.45}, "W": {"Vzz_1e21_V_per_m2": -2.62, "asymmetry": 0.0}}}, "ground_state": {"method": "r²SCAN", "program": "dft", "energy_above_hull_meV_per_atom": 20, "magnetic_order": "none"}, "notes_on_the_results": {"notes": ["At Nb1, a coarser mesh of k-points changes the gradient by 24%.", "At Nb2, a coarser mesh of k-points changes the gradient by 7%.", "By Löwdin's projections, Nb1's d orbitals hold 4.39 electrons, and dxy + dx²−y² − (dxz + dyz)/2 − dz² is +0.04, with z along the axis of Vzz; Nb2's d orbitals hold 4.39 electrons, and dxy + dx²−y² − (dxz + dyz)/2 − dz² is +0.02, with z along the axis of Vzz. These counts move charge from anions to cations, so they compare only between sites with like neighbours, and to about 0.03 electron. A positive imbalance makes Vzz more positive, but uneven p orbitals, which aren't counted, often outweigh it.", "At Ta and W, a coarser mesh of k-points may change the gradient by up to a quarter, or by 0.04 × 10²¹ V/m² where it is small.", "Where the asymmetry is near 1, Vzz's sign and axis say little."]}, "run_times": {"this_property": ["r²SCAN single point with electric field gradients (8 atoms, 3,087 k-points): 10 s on 16 vCPUs (AMD EPYC).", "r²SCAN single point with electric field gradients (8 atoms, 1,600 k-points): 20 s on 4 vCPUs (AMD EPYC).", "r²SCAN single point (8 atoms, 800 k-points): 19 s on 4 vCPUs (AMD EPYC).", "Together these used 5.3 vCPU-minutes."]}}